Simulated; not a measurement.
{"formula": "Bi5Ga2O12", "space_group": "C2/m", "property": "magnetic ground state among collinear orders", "method": {"name": "r²SCAN", "program": "dft", "known_error": "On oxides and halides that come out as metals without a U in our tests, it told rightly whether a magnet has a net moment or is an antiferromagnet in 25 of 44, and gave moments to 32 of 38 that have no magnetic order. Its competing phases and elements may have used one too. Put on one zero, their energies agreed within 0.13 meV per atom in nine of ten, but about one magnetic run in fifty ended in another state."}, "notes": ["The moments are spins alone, and a site's is that within a sphere whose radius is about 0.4 of its atom's shortest bond.", "A label such as Bi2 counts that element's sites, in the structure's order.", "The values with spin–orbit coupling rest on a further run, with no atom moved and the spins started along c. All the others leave it out.", "No start had opposed spins.", "Without a U, r²SCAN can turn an insulating oxide or halide with moments into a metal.", "r²SCAN can give a metal moments that are too large, or that the real one lacks, and can choose the wrong order."], "caution": "Some of these results are doubtful; see the notes after them.", "values": {"magnetic_order": "ferromagnetic", "kind_of_order_is_decided_in_this_method": false, "net_moment_μB_per_formula_unit": 0.97, "magnetisation_T": 0.044, "site_moments_μB": {"Bi2": 0.04, "O2": 0.03, "O3": 0.09, "O4": 0.09}, "spin_polarisation_at_fermi_level_percent": -70, "with_spin_orbit": {"net_spin_moment_μB_per_formula_unit": 0.97}, "without_it_on_the_same_k_points": {"net_spin_moment_μB_per_formula_unit": 0.97}, "list_of_orders": [{"order": "parallel spins", "energy_meV_per_magnetic_atom": 0}, {"order": "no moments", "energy_meV_per_magnetic_atom": 2.8}]}, "structure": {"cell": {"a": 12.502, "b": 6.081, "c": 7.065, "beta": 107.21}, "sites": [["Bi", "2a", 0, 0, 0], ["Bi", "4i", 0.3152, 0, 0.6605], ["Bi", "4i", 0.3177, 0, 0.1504], ["Ga", "4h", 0, 0.2355, 0.5], ["O", "4i", -0.0005, 0, 0.3105], ["O", "4i", 0.5002, 0, 0.6862], ["O", "8j", 0.1309, 0.235, 0.0679], ["O", "8j", 0.1636, 0.2719, 0.5862]], "relaxed_in": "r²SCAN", "starting_structure": "a calculated one from the Alexandria database"}, "ground_state": {"method": "r²SCAN", "program": "dft", "energy_above_hull_meV_per_atom": 61}, "notes_on_the_results": {"notes": ["By their coarse meshes of k-points, the list's energies can be several meV off.", "The polarisation is averaged over about 0.1 eV, and is negative since it favours the minority spin.", "The magnetic order is undecided, since the lowest states are too close to rank with confidence. One of them has no moments, and the values are for another.", "This is the lowest state found from two collinear starts. The list's distances and energies, per magnetic atom, are from rougher runs with fewer k-points, on the structure relaxed from parallel spins. With the two compared states relaxed and with the full k-points, the best other state lies 0.9 meV per magnetic atom higher. The atoms that count as magnetic here are 2/3 of the O.", "The majority spin has a gap of 1.24 eV, with the Fermi level within 0.05 eV of its lower edge.", "By the formula's charges, its Bi has a partly filled s shell, so in the real crystal those ions may split into two valences, and have no moments. In our tests the lowest forms of BaBiO₃, SrBiO₃ and BiO₂ had two Bi sites and no moments."]}}